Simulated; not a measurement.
{"series": "The Pd–Sr system: Hall coefficients", "what_changes": "the structure, and the share of Sr where the formulas differ", "about": "These values are gathered from the members' own records, and the series may have further members that aren't given here. A pair of members is compared in the methods that have both. The methods disagree on it if two put it in opposite orders, each by more than any stated margin, and it's otherwise too close to tell if one is within that margin. Signs are counted likewise. A percentage is null where the mean size is within the margin. Agreement between methods doesn't show that they're right.", "quantities": [{"quantity": "the mean weak-field Hall coefficient at 295 K, for equal mean free paths, in 1e-10 m³/C", "methods_and_checks": ["Plane-wave PAW DFT, on perfect crystals at zero pressure, some of which may really be disordered, or stable only at another pressure or temperature. The main method is r²SCAN. Every method takes the main one's 0 K lattice. The transport is semiclassical, and the scattering isn't calculated: all states are assumed to have equal paths. The mean is a third of the Hall tensor's trace, and is negative for electrons. Our Hall coefficients missed their lab check, which was fixed beforehand for equal paths. In 15 nonmagnetic compounds at room temperature, two of them silicides and none an aluminide, the main method's differed from the measured ones by a median 59%, with one sign wrong, and 5 of 14 elements' signs were wrong too. For equal times the compounds' differed by 57%, with no sign wrong. With the phonons' own scattering they differed by 39%, with no sign wrong, in the 14 that gave a value. Most of the measurements are of films or were read off figures, and three doubtful ones were left out. Other studies of three of our worst misses, which we looked for only afterwards, differ from those used by up to tenfold and lie nearer to ours, so these figures may overstate our errors up to twofold."], "members": [{"member": "SrPd5 (P6/mmm)", "note": "In HSE06 the program warned of a possible lower state, with a gap or unpaired spins, though true metals can get that warning too. None was searched for. The mean Hall coefficient's sign depends on the scattering: r²SCAN's for equal paths is the opposite of that for equal times, and so may be wrong. In r²SCAN its bands' parts of the mean Hall coefficient for equal paths nearly cancel, so unequal scattering could change even its sign.", "r²SCAN": 0.852, "PBEsol": 0.755, "LAK": 0.933, "HSE06": 0.973, "r²SCAN with spin–orbit coupling": 0.911}, {"member": "SrPd2 (Fd-3m)", "note": "The mean Hall coefficient's sign depends on the scattering: r²SCAN's for equal paths is the opposite of that for equal times, and so may be wrong.", "r²SCAN": -17.0, "PBEsol": -4.89, "LAK": -15.2, "HSE06": -16.4, "r²SCAN with spin–orbit coupling": -17.1}, {"member": "Sr2Pd (Pnma)", "note": "In r²SCAN its bands' parts of the mean Hall coefficient for equal paths nearly cancel, so unequal scattering could change even its sign.", "r²SCAN": -10.3, "PBEsol": -12.7, "LAK": -8.49, "HSE06": -11.5, "r²SCAN with spin–orbit coupling": -9.71}], "agreement": {"margin": 0.05, "all methods": {"on_each_member's_sign": {"agree": 3, "disagree": 0}, "on_each_pair's_order": {"agree": 2, "disagree": 1}}, "PBEsol against r²SCAN": {"on_each_member's_sign": {"agree": 3, "disagree": 0}, "on_each_pair's_order": {"agree": 2, "disagree": 1}, "mean_difference": 3.2, "mean_absolute_difference_as_percent_of_the_mean_size": 51.9, "mean_absolute_difference_in_changes_between_members_as_percent_of_their_mean_size": 81.3}, "LAK against r²SCAN": {"on_each_member's_sign": {"agree": 3, "disagree": 0}, "on_each_pair's_order": {"agree": 3, "disagree": 0}, "mean_difference": 1.23, "mean_absolute_difference_as_percent_of_the_mean_size": 13.1, "mean_absolute_difference_in_changes_between_members_as_percent_of_their_mean_size": 9.7}, "HSE06 against r²SCAN": {"on_each_member's_sign": {"agree": 3, "disagree": 0}, "on_each_pair's_order": {"agree": 3, "disagree": 0}, "mean_difference": -0.16, "mean_absolute_difference_as_percent_of_the_mean_size": 6.8, "mean_absolute_difference_in_changes_between_members_as_percent_of_their_mean_size": 10.1}, "r²SCAN with spin–orbit coupling against r²SCAN": {"on_each_member's_sign": {"agree": 3, "disagree": 0}, "on_each_pair's_order": {"agree": 3, "disagree": 0}, "mean_difference": 0.183, "mean_absolute_difference_as_percent_of_the_mean_size": 2.7, "mean_absolute_difference_in_changes_between_members_as_percent_of_their_mean_size": 3.9}}}, {"quantity": "the mean weak-field Hall coefficient at 295 K, for equal relaxation times, in 1e-10 m³/C", "methods_and_checks": ["Plane-wave PAW DFT, on perfect crystals at zero pressure, some of which may really be disordered, or stable only at another pressure or temperature. The main method is r²SCAN. Every method takes the main one's 0 K lattice. The transport is semiclassical, and the scattering isn't calculated: all states are assumed to have equal times. The mean is a third of the Hall tensor's trace, and is negative for electrons. Our Hall coefficients missed their lab check, which was fixed beforehand for equal paths. In 15 nonmagnetic compounds at room temperature, two of them silicides and none an aluminide, the main method's differed from the measured ones by a median 59%, with one sign wrong, and 5 of 14 elements' signs were wrong too. For equal times the compounds' differed by 57%, with no sign wrong. With the phonons' own scattering they differed by 39%, with no sign wrong, in the 14 that gave a value. Most of the measurements are of films or were read off figures, and three doubtful ones were left out. Other studies of three of our worst misses, which we looked for only afterwards, differ from those used by up to tenfold and lie nearer to ours, so these figures may overstate our errors up to twofold."], "members": [{"member": "SrPd5 (P6/mmm)", "note": "In HSE06 the program warned of a possible lower state, with a gap or unpaired spins, though true metals can get that warning too. None was searched for. The mean Hall coefficient's sign depends on the scattering: r²SCAN's for equal paths is the opposite of that for equal times, and so may be wrong. In r²SCAN its bands' parts of the mean Hall coefficient for equal paths nearly cancel, so unequal scattering could change even its sign.", "r²SCAN": -0.434, "PBEsol": -0.221, "LAK": -0.935, "HSE06": -0.927, "r²SCAN with spin–orbit coupling": -0.543}, {"member": "SrPd2 (Fd-3m)", "note": "The mean Hall coefficient's sign depends on the scattering: r²SCAN's for equal paths is the opposite of that for equal times, and so may be wrong.", "r²SCAN": 0.351, "PBEsol": 0.0, "LAK": 1.23, "HSE06": 1.4, "r²SCAN with spin–orbit coupling": 0.343}, {"member": "Sr2Pd (Pnma)", "note": "In r²SCAN its bands' parts of the mean Hall coefficient for equal paths nearly cancel, so unequal scattering could change even its sign.", "r²SCAN": -8.17, "PBEsol": -11.6, "LAK": -5.38, "HSE06": -10.4, "r²SCAN with spin–orbit coupling": -7.83}], "agreement": {"margin": 0.05, "all methods": {"on_each_member's_sign": {"agree": 2, "disagree": 0, "too_close_to_tell": 1}, "on_each_pair's_order": {"agree": 3, "disagree": 0}}, "PBEsol against r²SCAN": {"on_each_member's_sign": {"agree": 2, "disagree": 0, "too_close_to_tell": 1}, "on_each_pair's_order": {"agree": 3, "disagree": 0}, "mean_difference": -1.19, "mean_absolute_difference_as_percent_of_the_mean_size": 44.6, "mean_absolute_difference_in_changes_between_members_as_percent_of_their_mean_size": 42.8}, "LAK against r²SCAN": {"on_each_member's_sign": {"agree": 3, "disagree": 0}, "on_each_pair's_order": {"agree": 3, "disagree": 0}, "mean_difference": 1.06, "mean_absolute_difference_as_percent_of_the_mean_size": 46.6, "mean_absolute_difference_in_changes_between_members_as_percent_of_their_mean_size": 38.6}, "HSE06 against r²SCAN": {"on_each_member's_sign": {"agree": 3, "disagree": 0}, "on_each_pair's_order": {"agree": 3, "disagree": 0}, "mean_difference": -0.558, "mean_absolute_difference_as_percent_of_the_mean_size": 42.1, "mean_absolute_difference_in_changes_between_members_as_percent_of_their_mean_size": 38.5}, "r²SCAN with spin–orbit coupling against r²SCAN": {"on_each_member's_sign": {"agree": 3, "disagree": 0}, "on_each_pair's_order": {"agree": 3, "disagree": 0}, "mean_difference": 0.0743, "mean_absolute_difference_as_percent_of_the_mean_size": 5.1, "mean_absolute_difference_in_changes_between_members_as_percent_of_their_mean_size": 5.3}}}, {"quantity": "the transverse magnetoresistance at 295 K, in 10 T and for a path of 10 nm, in %", "methods_and_checks": ["Plane-wave PAW DFT, on perfect crystals at zero pressure, some of which may really be disordered, or stable only at another pressure or temperature. The main method is r²SCAN. Every method takes the main one's 0 K lattice. The transport is semiclassical, and the scattering isn't calculated: all states are assumed to have equal paths. It's a mean over three axes at right angles, and has no lab check."], "members": [{"member": "SrPd5 (P6/mmm)", "note": "In HSE06 the program warned of a possible lower state, with a gap or unpaired spins, though true metals can get that warning too. None was searched for.", "r²SCAN": 2.2, "PBEsol": 2.2, "LAK": 2.2, "HSE06": 2.3, "r²SCAN with spin–orbit coupling": 1.9}, {"member": "SrPd2 (Fd-3m)", "r²SCAN": 1.3, "PBEsol": 2.4, "LAK": 1.3, "HSE06": 1.2, "r²SCAN with spin–orbit coupling": 1.3}, {"member": "Sr2Pd (Pnma)", "r²SCAN": 2.8, "PBEsol": 2.9, "LAK": 2.9, "HSE06": 2.8, "r²SCAN with spin–orbit coupling": 3.2}], "agreement": {"margin": 0.01, "all methods": {"on_each_member's_sign": {"agree": 3, "disagree": 0}, "on_each_pair's_order": {"agree": 2, "disagree": 1}}, "PBEsol against r²SCAN": {"on_each_member's_sign": {"agree": 3, "disagree": 0}, "on_each_pair's_order": {"agree": 2, "disagree": 1}, "mean_difference": 0.4, "mean_absolute_difference_as_percent_of_the_mean_size": 19.0, "mean_absolute_difference_in_changes_between_members_as_percent_of_their_mean_size": 73.3}, "LAK against r²SCAN": {"on_each_member's_sign": {"agree": 3, "disagree": 0}, "on_each_pair's_order": {"agree": 3, "disagree": 0}, "mean_difference": 0.0333, "mean_absolute_difference_as_percent_of_the_mean_size": 1.6, "mean_absolute_difference_in_changes_between_members_as_percent_of_their_mean_size": 6.7}, "HSE06 against r²SCAN": {"on_each_member's_sign": {"agree": 3, "disagree": 0}, "on_each_pair's_order": {"agree": 3, "disagree": 0}, "mean_difference": 0.0, "mean_absolute_difference_as_percent_of_the_mean_size": 3.2, "mean_absolute_difference_in_changes_between_members_as_percent_of_their_mean_size": 13.3}, "r²SCAN with spin–orbit coupling against r²SCAN": {"on_each_member's_sign": {"agree": 3, "disagree": 0}, "on_each_pair's_order": {"agree": 3, "disagree": 0}, "mean_difference": 0.0333, "mean_absolute_difference_as_percent_of_the_mean_size": 11.1, "mean_absolute_difference_in_changes_between_members_as_percent_of_their_mean_size": 46.7}}}]}